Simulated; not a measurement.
{"material": "amorphous Ta₈₀Ge₂₀ oxide", "family": "optical oxide films and glasses", "design": {"base": "Ta", "second": "Ge", "second_percent": 20, "third": null, "third_percent": 0, "fourth": null, "fourth_percent": 0}, "nominal_atomic_percent": {"Ge": 5.88, "O": 70.59, "Ta": 23.53}, "method": "The learned potential PET-MAD-S 1.6 cooled 6 melts of about 102 atoms (starting temperature 3800 to 4400 K) at 84 to 97 K/ps, with its pressure corrected to DFT's, to 45% of their starting temperature, and then to 300 K in a few ps. r²SCAN+rVV10 then relaxed each glass's atoms and volume at 0 K. Springs kept the hot anions from pairing. So fast a quench leaves more disorder than a real glass has, and the composition may really crystallise or unmix. VASP then calculated the cells in r²SCAN+rVV10 at one k-point, without spin. A learned potential proposes how the ions follow a strain or a field, and directions in which it slides are pinned. That can leave one cell's modulus a fifth too high. The moduli are Voigt's averages, an upper bound. Neighbours are counted within 1.32 times the cation's usual distance to its three nearest anions, and their means are over the cations. The mean bond length averages each kind of bond's median. The formation energy is from the elements' crystals and molecules, with no correction. The electrons' responses are plain r²SCAN's. The spectrum is of independent electrons on a finer mesh, with the empty bands raised by HSE06's shift. Tauc's line is fitted where α is 30,000 to 200,000 per cm, and no gap is given where it ends well below the cells' lowest transitions. The index is at 633 nm, from ε∞ in a finite field, with that spectrum's dispersion.", "check_against_measurements": {"summary": "Against measurements on dense films and bulk glasses of oxides and oxynitrides, this method's mean error, and its root-mean-square error in a change, were: density 1% low and 5% (45 cases); Young's modulus 18% low and 21% (29 cases); index 1% high and 3% (34 cases); dielectric constant κ 3% low and 37% (76 cases); Tauc gap 13% low and 23% (31 cases, and 1 with no value). Over amorphous materials of all sorts, they were 1% high and 2% for 50 bond lengths, and 1% high and 13% for 53 coordination numbers. No formation energy or thermal conductivity was compared.", "properties": {"density": {"bar": "met", "least_change_taken_as_resolved": "12%"}, "Young's modulus": {"bar": "missed, with an error in a change of 21% (23% among films), against a bar of 11% and 64% for predicting no change", "least_change_taken_as_resolved": "26%"}, "refractive index": {"bar": "missed, with an error in a change of 4.1% among films, against a bar of 3.5% and 19% for predicting no change", "least_change_taken_as_resolved": "7%"}, "dielectric constant κ": {"bar": "missed, with an error in a change of 37% (45% among films), against a bar of 15% and 90% for predicting no change", "least_change_taken_as_resolved": "57%"}, "Tauc gap": {"bar": "missed, with an error in a change of 23%, against a bar of 9% and 39% for predicting no change", "least_change_taken_as_resolved": "26%"}, "mean bond length": {"bar": "missed, with an error in a change of 2.7% among films, against a bar of 2% and 22% for predicting no change", "least_change_taken_as_resolved": "4%"}, "mean coordination number": {"bar": "missed, with an error in a change of 13% (15% among films), against a bar of 10% and 69% for predicting no change", "least_change_taken_as_resolved": "17%"}}}, "density_g_per_cm3": {"mean": 6.898, "standard_error": 0.119, "cells": 6}, "youngs_modulus_gpa": {"mean": 88.866, "standard_error": 4.567, "cells": 6}, "refractive_index": {"mean": 2.037, "standard_error": 0.016, "cells": 4}, "static_dielectric_constant": {"mean": 16.206, "standard_error": 0.344, "cells": 4}, "tauc_gap_ev": {"mean": 4.721, "standard_error": 0.029, "cells": 4}, "mean_coordination": {"mean": 5.367, "standard_error": 0.058, "cells": 6}, "mean_bond_length_angstrom": {"mean": 1.925, "standard_error": 0.005, "cells": 6}, "formation_energy_ev_per_atom": {"mean": -2.788, "standard_error": 0.003, "cells": 6}, "neighbours": {"Ge": {"O": {"number": 4.222, "median_distance_angstrom": 1.758}}, "O": {"Ge": {"number": 0.352, "median_distance_angstrom": 1.758}, "Ta": {"number": 1.884, "median_distance_angstrom": 1.956}}, "Ta": {"O": {"number": 5.653, "median_distance_angstrom": 1.956}}}, "spectrum": {"note": "Near and below the gap it includes the defect states that so fast a quench leaves.", "photon_energy_ev": [3.7, 4.2, 4.7, 5.2, 5.7, 6.2, 6.7, 7.2, 7.7], "epsilon_2": [0.0, 0.0, 0.031, 0.638, 2.374, 4.26, 5.058, 5.098, 4.718]}, "notes_on_the_results": {"remarks": ["HSE06's highest filled and lowest empty levels at Γ, which may be a defect's, lie 4.52, 4.92, 4.45, 4.69 eV apart in the cells. It puts the six levels on each side of the gap 1.06 eV further apart, on average, than r²SCAN does.", "Tauc's line is fitted to the cells' mean r²SCAN spectrum of independent electrons, raised by that much, where α is 30,000 to 200,000 cm⁻¹. α first reaches 10,000 cm⁻¹ at 4.90 eV and 100,000 cm⁻¹ at 5.35 eV.", "The cells' own indices are 2.016, 2.021, 2.024, 2.084, and those cells' mean density is 6.889 g/cm³."]}, "run_times": ["melt and quench on the learned potential PET-MAD-S 1.6 (with VASP's single points, to correct its pressure), 6 runs (102 atoms): 5,708 to 9,887 s each on 4 vCPUs (AMD EPYC, Intel Xeon).", "r²SCAN+rVV10 relaxation in VASP, 6 runs (102 atoms): 984 to 4,924 s each on 16 vCPUs (AMD EPYC).", "r²SCAN response to a field in VASP, 4 runs (102 atoms): 1,387 to 3,845 s each on 16 vCPUs (AMD EPYC).", "r²SCAN+rVV10 force constants in VASP, 4 runs (102 atoms): 869 to 1,437 s each on 16 vCPUs (AMD EPYC, Intel Xeon).", "r²SCAN+rVV10 elastic constants in VASP, 6 runs (102 atoms): 1,395 to 2,685 s each on 16 vCPUs (AMD EPYC, Intel Xeon).", "HSE06 levels in VASP, 4 runs (102 atoms): 336 to 405 s each on 16 vCPUs (AMD EPYC).", "r²SCAN optical spectrum in VASP, 4 runs (102 atoms): 515 to 1,138 s each on 16 vCPUs (AMD EPYC, Intel Xeon)."]}